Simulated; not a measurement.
{"formula": "FeCo6Si3", "space_group": "P2_1/m", "property": "relaxed structure and formation energy", "method": {"name": "r²SCAN", "program": "dft", "known_error": "On magnetic metals in our tests, it missed measured formation enthalpies by 0.08 eV per atom and volumes by 2% on average. Its competing phases and elements may have used any of our builds. Put on one zero, their energies agreed within 0.13 meV per atom in nine of ten, but about one magnetic run in fifty ended in another state."}, "notes": ["A learned potential took the relaxation's first steps, and DFT finished it. No distortion of lower symmetry was looked for, except any that an order of spins or orbitals brings, so the crystal may be unstable against one.", "The hull is built from a list of measured and predicted phases of these elements, in the same method. Most of those were relaxed by a learned potential and then loosely by DFT, which in a few left the potential's cell as it was.", "In our tests the cohesive energies of 22 transition metals missed by 0.4 eV per atom on average, and a compound carries its elements' errors in proportion.", "The states at the Fermi level are averaged over about 0.1 eV.", "A label such as Co1 counts that element's sites, in the structure's order.", "The formation energy is relative to ferromagnetic bcc Fe, ferromagnetic fcc Co (lower in r²SCAN than its usual form) and diamond Si.", "Our list of phases has no other structure of this formula, so none was compared.", "r²SCAN puts the magnetic metals Cr, Fe and Co too low in energy beside many of their compounds, so one that has been made can seem unstable, most of all where that element is among its competing phases. In our tests, the formation energies of CoSb, Co₂P, Zr₂Co, HfCo₂, FeGe, FeSi and Cr₃Si lay about 0.1 to 0.2 eV per atom above measured ones, but those of Pt's alloys with Cr or Fe (CrPt₃, FePt, FePt₃ and Fe₃Pt) lay about as far below.", "r²SCAN can give a metal moments that are too large, or that the real one lacks, and can choose the wrong order."], "structure": {"cell": {"a": 6.825, "b": 3.912, "c": 8.323, "beta": 105.88}, "sites": [["Fe", "2e", 0.0523, 0.25, 0.3958], ["Co", "2e", 0.1611, 0.25, 0.7043], ["Co", "2e", 0.3628, 0.25, 0.3024], ["Co", "2e", 0.5425, 0.25, 0.9034], ["Co", "2e", 0.7422, 0.25, 0.4933], ["Co", "2e", 0.8496, 0.25, 0.7952], ["Co", "2e", 0.9413, 0.25, 0.0964], ["Si", "2e", 0.2436, 0.25, 0.0077], ["Si", "2e", 0.4549, 0.25, 0.6039], ["Si", "2e", 0.6514, 0.25, 0.1975]], "relaxed_in": "r²SCAN", "before_relaxation": {"source": "a calculated one from the Alexandria database", "space_group": "P2_1/m", "cell": {"a": 7.249, "b": 3.737, "c": 8.107, "beta": 99.21}, "sites": [["Fe", "2e", 0.048, 0.25, 0.398], ["Co", "2e", 0.1825, 0.25, 0.7264], ["Co", "2e", 0.3712, 0.25, 0.3128], ["Co", "2e", 0.5511, 0.25, 0.9008], ["Co", "2e", 0.7268, 0.25, 0.4839], ["Co", "2e", 0.8638, 0.25, 0.7761], ["Co", "2e", 0.9205, 0.25, 0.0852], ["Si", "2e", 0.2306, 0.25, 0.036], ["Si", "2e", 0.4526, 0.25, 0.6054], ["Si", "2e", 0.6425, 0.25, 0.1899]]}}, "values": {"formation_energy_eV_per_atom": -0.288, "energy_above_hull_meV_per_atom": 75, "cohesive_energy_eV_per_atom": 4.99, "band_gap_eV": 0.0, "states_at_fermi_level_per_eV_per_atom": 0.22, "unenhanced_sommerfeld_coefficient_mJ_per_K2_per_mol_of_atoms": 0.53, "density_g_per_cm3": 7.67, "volume_Å3_per_atom": 10.69, "magnetic_order": "ferromagnetic", "kind_of_order_is_decided_in_this_method": true, "net_moment_μB_per_formula_unit": 10.05, "dimensions_of_bonding": 3, "is_polar": false, "nearest_neighbours_Å": {"Co–Si": 2.33, "Fe–Co": 2.4, "Co–Co": 2.41}, "neighbours": {"Fe": "10 Co at 2.40 to 2.72 Å, 2 Si at 2.78 and 2.82 Å and 2 Fe at 2.83 Å", "Co1 and Co4": "4 Si at 2.36 to 2.43 Å, 6 Co at 2.42 to 2.81 Å and 3 Fe at 2.44 to 2.47 Å", "Co2": "5 Si (2 at 2.33, 2 at 2.36 and 1 at 2.41 Å), 7 Co at 2.44 to 2.81 Å and 1 Fe at 2.45 Å", "Co3": "7 Si at 2.36 to 2.43 Å and 7 Co at 2.50 to 2.79 Å", "Co5": "8 Co at 2.41 to 2.50 Å, 2 Fe at 2.72 Å and 4 Si (1 at 2.73, 2 at 2.74 and 1 at 2.79 Å)", "Co6": "4 Si (1 at 2.35, 2 at 2.36 and 1 at 2.37 Å), 1 Fe at 2.40 Å and 8 Co (3 at 2.41 to 2.44 and 5 at 2.76 to 2.78 Å)", "Si1": "11 Co (8 at 2.36 to 2.43 and 3 at 2.74 to 2.79 Å) and 3 Si (1 at 2.80 and 2 at 2.82 Å)", "Si2": "9 Co (8 at 2.33 to 2.41 and 1 at 2.73 Å), 4 Si (2 at 2.78 and 2 at 2.79 Å) and 1 Fe at 2.82 Å", "Si3": "8 Co at 2.35 to 2.38 Å, 1 Fe at 2.78 Å and 5 Si (2 at 2.78, 1 at 2.80 and 2 at 2.82 Å)"}, "lowest_mixture_of_other_formulas": [{"formula": "FeCo5Si2", "space_group": "P4/mmm", "share_of_atoms": 0.8, "formation_energy_eV_per_atom": -0.334, "structure_is_from": "our own calculations"}, {"formula": "CoSi", "space_group": "P2_13", "share_of_atoms": 0.2, "formation_energy_eV_per_atom": -0.479, "structure_is_from": "the Materials Project"}], "energy_above_that_mixture_meV_per_atom": 75}, "notes_on_the_results": {"notes": ["Its electrons could fill whole bands, but these overlap the next by at least 1.72 eV."]}, "run_times": {"relaxation_and_ground_state": ["The learned potential PET-OMat, first guess at the structure, which DFT may not use (20 atoms): 12 s on 4 vCPUs (AMD EPYC).", "r²SCAN single point, 2 runs (20 atoms, spin-polarised): 37 s (48 k-points) and 2.3 min (420 k-points) on 4 vCPUs.", "r²SCAN relaxation (20 atoms, 180 k-points, spin-polarised, 9 steps): 66 s on 16 vCPUs (AMD EPYC).", "r²SCAN relaxation (20 atoms, 168 k-points, spin-polarised, 6 steps): 1.7 min on 4 vCPUs (Intel Xeon 6975P-C).", "r²SCAN single point, 55 runs: from 9 s (20 atoms, 144 k-points, light settings) to 2.2 min (40 atoms, 80 k-points, spin-polarised, light settings) on 16 vCPUs (AMD EPYC), summing to 32 min.", "r²SCAN single point (20 atoms, 144 k-points, spin-polarised, light settings): 6.0 min on 16 vCPUs (Intel Xeon).", "r²SCAN relaxation, 2 runs (40 atoms, 96 k-points, spin-polarised): 58 s (5 steps) and 8.3 min (8 steps) on 16 vCPUs (AMD EPYC).", "r²SCAN single point with band energies, 2 runs (20 atoms, 420 k-points, bands at 153 k-points, spin-polarised): 76 to 77 s each on 16 vCPUs (AMD EPYC).", "r²SCAN single point with band energies, 2 runs (20 atoms, 420 k-points, spin-polarised): 2.8 min (bands at 49 k-points) and 6.4 min (bands at 15 k-points) on 4 vCPUs (Intel Xeon).", "Together these used 15 vCPU-hours."]}}